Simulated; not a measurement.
{"formula": "ThPb3", "space_group": "Pm-3m", "property": "plasma frequency and Fermi velocity", "method": {"name": "r²SCAN", "program": "The DFT code and BoltzTraP2 26.3.1", "known_error": "In our tests on 28 metals, its plasma frequencies missed the measured ones by 13% in the median and were mostly too high, most of all in the magnets Fe and FeSn, at 1.7 and 2.6 times the measured."}, "notes": ["BoltzTraP2 interpolated the bands from 3080 irreducible k-points. The sums over the Fermi surface are at 300 K, without spin–orbit coupling. The plasma frequency is Drude's, unscreened. All electrons are taken to have one mean free path λ, which isn't calculated. Correlations that make electrons heavier are left out."], "caution": "The crystal's structure or ground state is in some doubt; see the notes after the results.", "structure": {"cell": {"a": 4.894}, "sites": [["Th", "1a", 0, 0, 0], ["Pb", "3c", 0, 0.5, 0.5]], "relaxed_in": "r²SCAN", "starting_structure": "a measured one from the Crystallography Open Database"}, "values": {"plasma_frequency_eV": 6.49, "rms_fermi_velocity_1e5_m_per_s": 7.66, "resistivity_times_mean_free_path_1e-16_ohm_m2": 9.63}, "ground_state": {"method": "r²SCAN", "program": "dft", "energy_above_hull_meV_per_atom": 0, "magnetic_order": "none"}, "notes_on_the_results": {"notes": ["The remaining notes are on the crystal's structure and ground state.", "Spin–orbit coupling takes the ground state's density of states at the Fermi level from 0.76 to 0.95 per eV per atom. So large a change may come from a sharp peak, and is then unreliable."]}, "run_times": {"this_property": ["r²SCAN single point with band energies, 9 runs (4 atoms, 500 k-points): from 6 s (bands at 40 k-points) to 15 s (bands at 440 k-points) on 4 vCPUs (AMD EPYC), summing to 1.7 min.", "r²SCAN single point with band energies, 2 runs (4 atoms, 500 k-points): 12 s (bands at 1,120 k-points) and 19 s (bands at 3,080 k-points) on 16 vCPUs (AMD EPYC).", "BoltzTraP2, band interpolation and Boltzmann transport, 6 runs (4 atoms, 4 bands): from 8 s (40 irreducible k-points) to 2.2 min (3,080 irreducible k-points) on 4 vCPUs (AMD EPYC), summing to 3.2 min.", "Together these used 28 vCPU-minutes."]}}